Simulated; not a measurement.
{"formula": "LiCa3SbO6", "space_group": "R-3c", "property": "dielectric response", "method": {"name": "r²SCAN perturbation theory, at 0 K", "program": "dft", "known_error": "In our tests against measurements, in r²SCAN, electronic permittivities of main-group and closed-shell compounds were typically 4% too high (65 crystals), and static ones under 20 were 4% off (85, mostly measured at room temperature)."}, "notes": ["The indices and the reflectance, at normal incidence, hold well below the gap and above the vibrations, and the polarisability is by Clausius and Mossotti's relation. A single permittivity is a mean over directions, and the single index and the reflectance follow from the mean electronic permittivity. The principal indices are listed lowest first, and the birefringence is their spread.", "Tensors have x along a and y in the plane of a and b, and a Born tensor is that of the atom at its site's listed position, with a row for each direction of the field.", "The listed frequencies are harmonic, at Γ and transverse, with each degenerate set given once. Stability away from Γ wasn't calculated.", "The values leave out spin–orbit coupling.", "The remaining notes are on the crystal's structure and ground state.", "The gap in r²SCAN is typically 20 to 30% too narrow, by our tests."], "values": {"static_permittivity": 15.6, "electronic_permittivity": 3.41, "ionic_permittivity": 12.1, "refractive_index": 1.85, "principal_refractive_indices": [1.837, 1.853, 1.853], "birefringence": 0.016, "reflectance_below_the_gap": 0.089, "electronic_polarisability_Å3_per_formula_unit": 14.7, "static_permittivity_tensor": [[16.7, 0, 0], [0, 16.7, 0], [0, 0, 13.3]], "electronic_permittivity_tensor": [[3.43, 0, 0], [0, 3.43, 0], [0, 0, 3.37]], "born_charges_e": [{"site": "Li", "mean": 1.06, "tensor": [[0.89, 0, 0], [0, 0.89, 0], [0, 0, 1.38]]}, {"site": "Ca", "mean": 2.43, "tensor": [[2.41, 0, 0], [0, 2.51, 0.2], [0, 0.18, 2.37]]}, {"site": "Sb", "mean": 4.3, "tensor": [[4.39, 0.04, 0], [-0.04, 4.39, 0], [0, 0, 4.1]]}, {"site": "O", "mean": -2.11, "tensor": [[-1.94, 0.23, -0.2], [0.19, -2.28, 0.43], [-0.22, 0.45, -2.1]]}], "infrared_active_frequencies_cm-1": [129, 141, 146, 165, 210, 231, 240, 251, 258, 275, 341, 374, 432, 480, 603, 611, 639], "permittivity_that_each_adds": [3.4, 0.16, 0.15, 0.0, 0.27, 0.12, 3.18, 1.06, 0.66, 1.5, 0.3, 0.48, 0.15, 0.0, 0.31, 0.04, 0.37], "other_optical_frequencies_cm-1": [103, 147, 152, 160, 162, 171, 188, 220, 233, 236, 244, 265, 306, 319, 335, 383, 411, 421, 432, 443, 589, 637, 641, 715, 716], "highest_polar_longitudinal_frequency_cm-1": 728}, "structure": {"cell": {"a": 9.387, "c": 10.824}, "sites": [["Li", "6a", 0, 0, 0.25], ["Ca", "18e", 0.3458, 0, 0.25], ["Sb", "6b", 0, 0, 0], ["O", "36f", 0.0332, 0.1864, 0.3945]], "relaxed_in": "r²SCAN", "starting_structure": "a calculated one from the Materials Cloud three-dimensional crystals database, as copied in the data set Massive Atomic Diversity"}, "ground_state": {"method": "r²SCAN", "program": "dft", "energy_above_hull_meV_per_atom": 0, "magnetic_order": "none"}, "notes_on_the_results": {"notes": ["Of the 12.1 that the ions add to the mean permittivity, 3.40 comes from the vibration at 129 cm⁻¹ (kinetic energy 57% Li, 17% Ca, 16% O and 10% Sb), 3.18 from that at 240 cm⁻¹ (55% Ca and 39% O) and 1.50 from that at 275 cm⁻¹ (65% O, 17% Li and 17% Ca). The polar vibrations' mean frequency, weighted by what each adds and taken over inverse squares, is 190 cm⁻¹.", "The lowest optical vibration's kinetic energy is 57% O and 35% Li, and the highest one's 97% O.", "The structure's symmetry forbids piezoelectricity."]}, "run_times": {"this_property": ["r²SCAN DFPT Γ-point phonons, permittivity and Born charges with their ground state (22 atoms, 54 k-points, further k-points of its own for the field's response): 35 s on 16 vCPUs (AMD EPYC)."]}}